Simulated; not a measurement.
{"formula": "AgMoO2(PO4)", "space_group": "P2_1/c", "property": "point defect", "of": {"defect": "Ag vacancy", "site": ["Ag", "4e", 0.0829, 0.213, 0.1255]}, "method": {"name": "r²SCAN supercell at one k-point, searched from several starting structures in PBEsol, corrected for its size, and set against HSE06's band edges", "program": "VASP 6.6.1, with our DFT code for the band edges and the permittivity, and pydefect 0.10.1 for the correction", "known_error": "This sort of defect wasn't checked systematically, but donors' levels deeper than 0.1 eV were 0.4 eV from measured ones on average, and anion vacancies' 0.6 eV, and localised holes were up to 0.8 eV too deep; formation energies were 0.5 eV off for Schottky and Frenkel pairs, nearly all in halides, and a like calculation of neutral oxygen vacancies was 0.8 eV off."}, "notes": ["Charges from +1 to −1 were calculated, in a supercell of 144 atoms whose images lie 12.7 Å apart. There, at one mean-value k-point, away from Γ, VASP relaxed eleven defect structures with PBEsol, and then, with r²SCAN, the best at each charge that the defect held. A relaxation stops, often at its first step in the second functional, once it is predicted to gain under 4 meV more in the first or 8 meV in the second, and that gain is counted. One that runs out of steps may have up to 50 meV left. The size correction (after Kumagai and Oba) uses a static permittivity of 12.9 to 18.3 by axis. Of two sites it is on the one that is lowest at a charge of −1, by 0.02 eV in PBEsol. Its other charges were started only there, and on another site its levels may differ.", "Only the nearest neighbours are listed, so longer bonds may be left out. In such a compound of Mo, HSE06's gap may be too wide as well as too narrow, and the levels' depths err with it. The edges' error also passes into the formation energies of charged states, and of those with a shallow or localised carrier.", "The remaining notes are on the crystal's structure and ground state.", "r²SCAN puts Cu's and Ag's filled d levels too high, so such a compound's gap is typically 0.8 to 1.5 eV too narrow, and can close."], "caution": "Some of these results are doubtful; see the notes after them.", "structure": {"cell": {"a": 6.346, "b": 11.924, "c": 13.408, "beta": 115.66}, "sites": [["Ag", "4e", 0.0829, 0.213, 0.1255], ["Ag", "4e", 0.3725, 0.7019, 0.8587], ["Mo", "4e", 0.1438, 0.1014, 0.8851], ["Mo", "4e", 0.3759, 0.6019, 0.1311], ["P", "4e", 0.1897, 0.1129, 0.4356], ["P", "4e", 0.3663, 0.5414, 0.6233], ["O", "4e", 0.0373, 0.1644, 0.7556], ["O", "4e", 0.0626, 0.5683, 0.1208], ["O", "4e", 0.1072, 0.9613, 0.8581], ["O", "4e", 0.1492, 0.6164, 0.5959], ["O", "4e", 0.1957, 0.2374, 0.4656], ["O", "4e", 0.2741, 0.6752, 0.0078], ["O", "4e", 0.2918, 0.0704, 0.0624], ["O", "4e", 0.2955, 0.096, 0.3526], ["O", "4e", 0.3342, 0.0509, 0.5429], ["O", "4e", 0.444, 0.7037, 0.2316], ["O", "4e", 0.4765, 0.1083, 0.9174], ["O", "4e", 0.4961, 0.5248, 0.7476]], "relaxed_in": "r²SCAN", "starting_structure": "a calculated one from the Materials Project"}, "values": {"host_band_gap_eV": 3.35, "stable_charges": [0, -1], "further_charges_may_be_stable": true, "transition_levels": [{"charges": "0/-1", "above_valence_band_eV": 0.88, "below_conduction_band_eV": 2.48, "kind": "hole localised at the defect"}], "formation_energy_with_fermi_level_at_valence_band_top_eV": {"0": 1.26, "-1": 2.13}, "formation_energy_with_fermi_level_in_mid_gap_eV": 0.46, "growth_for_these_energies": {"favours_the_defect": "most", "chemical_potentials_from_elements_at_0_K_eV": {"Ag": -0.38}, "in_equilibrium_with": ["O₂ gas at 1000 K and 1 bar", "solid Mo₃O₆(P₂O₇) (structure by analogy)", "solid Mo₂O₂(PO₄)(P₂O₇) from the Materials Project"]}, "opposite_growth": {"chemical_potentials_from_elements_at_0_K_eV": {"Ag": 0.0}, "in_equilibrium_with": ["elemental Ag"], "adds_to_formation_energy_eV": 0.38}, "unpaired_electrons": {"0": 1, "-1": 0}, "capture_of_a_carrier": {"charge_before": 0, "captures": "electron", "zero_phonon_line_eV": 2.48, "relaxation_energy_eV": 0.82, "mean_phonon_energy_meV": 63, "huang_rhys_factor": null, "classical_barrier_to_nonradiative_capture_eV": 0.84, "emission_peak_if_radiative_eV": 1.66, "emission_width_at_300_K_eV": 0.58}}, "ground_state": {"method": "r²SCAN", "program": "our DFT code", "energy_above_hull_meV_per_atom": 0, "magnetic_order": "none"}, "notes_on_the_results": {"notes": ["Aligned by the mean electrostatic potential, HSE06's valence-band top lies 0.84 eV below r²SCAN's, and its conduction-band bottom 0.37 eV above r²SCAN's, whose gap is 2.15 eV with the supercell's settings. Unless it is said below, a deep level stays put while those edges move, so its depth changes by that edge's shift.", "At the level (0/−1) the hole is localised on a single Ag (one with 3 O neighbours). Its energy is taken from the orbital that it empties, in the distorted cell with that orbital filled, since r²SCAN would spread it out, and moves with the valence-band top from r²SCAN to HSE06. It isn't known whether the defect can turn positive, since no starting structure put a second hole into the first one's distortion.", "At a charge of −1, one Ag atom nearby moves 2.1 Å, to lie between two empty sites, and then has 3 O at 2.13 to 2.24 Å. At a charge of 0 the defect has the localised hole. 68% of its orbital is on one Ag. The Ag's 3 bonds to O, of 2.13 to 2.24 Å, change by between −0.15 and +0.09 Å. The Ag moves 0.48 Å relative to those neighbours.", "At a charge of 0 the defect can capture an electron from the conduction-band bottom, which frees 2.48 eV. The atoms then move, by 8.2 amu^½ Å in mass-weighted distance, and give 0.82 eV to phonons, so the emission peaks at 1.66 eV. Of that relaxation, 0.27 eV is the correction for the cell's size, mostly for the ions' polarisation beyond it. The motion and its forces are only those within the cell. By the forces that set off that motion, the phonons' mean energy is 63 meV, and so the Huang–Rhys factor is 13. That makes the band 0.53 eV wide at half its height in the cold, and 0.58 eV at 300 K. The two states' parabolas cross 0.84 eV up, which is the classical barrier to capture without light. Any error in HSE06's gap passes into these energies. Stiff modes rule the phonons' mean energy, and far softer ones the atoms' motion, so that Huang–Rhys factor can't be trusted. The electron is taken from its band's edge, though by this method it first traps itself in this crystal, by 0.52 eV, which would lower the zero-phonon line by as much. In our tests in GaN, this method's emission peaks were 0.15 to 0.9 eV too low.", "By this method a hole also traps itself in the perfect crystal, by 0.62 eV, so no more than the rest of its depth binds it to the defect.", "O₂ is taken as no richer than at 1000 K and 1 bar, and all else is at 0 K. With the Fermi level less than 1.22 eV below the conduction-band bottom its energy is below zero, so it would form until it had pushed the Fermi level back."]}, "run_times": {"this_property": ["Our DFT code, r²SCAN single point (72 atoms, 12 k-points): 20 s on 16 vCPUs (Intel Xeon).", "Our DFT code, HSE06 single point with band energies (72 atoms, 6 k-points, bands at 1 k-point): 4.4 min on 32 vCPUs (Intel Xeon).", "Our DFT code, r²SCAN single point with band energies (72 atoms, 24 k-points, bands at 4 k-points): 16 s on 16 vCPUs (AMD EPYC).", "Our DFT code, r²SCAN DFPT Γ-point phonons, permittivity and Born charges with their ground state (72 atoms, 20 k-points, further k-points of its own for the field's response): 19 min on 16 vCPUs (Intel Xeon).", "pydefect, finite-size charge corrections, 19 runs: 2 to 6 s each on 4 vCPUs, summing to 55 s.", "Its runs, timed or not, include those on the perfect crystal, and any on an element, but not those behind its hull of competing phases."]}}